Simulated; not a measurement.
{"property": "capture of carriers at a defect's level", "host": "β-Si₃N₄", "formula": "Si3N4", "space_group": "P6_3/m", "defect": "B on a site of Si next to an interstitial H", "symbol": "B_Si–H_i", "level": "(0/-1)", "method": "Every value is calculated by DFT, and not measured, in our plane-wave PAW DFT code. Each is under its method's name: the screened hybrid HSE06; DD-r²SCAN, which is r²SCAN with a share of 1/ε∞ = 0.248 of unscreened exact exchange; the middle-range hybrid HISS; or plain r²SCAN, whose gap is too narrow. The cell has 168 sites, on r²SCAN's lattice, with one mean-value k-point and smooth cutoffs centred on 480 eV (HSE06 and HISS) and 510 eV (DD-r²SCAN and r²SCAN). Each charge's start came from a search of many sites, shapes and spins in r²SCAN and HSE06, on an earlier build. HSE06 relaxed those starts. To find two states that a downhill path joins, one charge's structure is then given the other charge and relaxed. Each method relaxed both states at those spins, and followed each along the line through the minima, with closed shells kept unpolarised. Lower electronic states were searched for at both minima's structures, and not at the other points. The points take a looser SCF tolerance than the default, which moved a test's energy by under 0.2 meV. Where the carrier leaves its orbital on the defect, the difference of the two curves is extended as a straight line. Levels have Kumagai and Oba's correction (Phys. Rev. B 89, 195205), and count from that method's own band edges. The ions beyond the cell are added, as a second vibration that a point charge displaces, to the relaxation energies, Huang–Rhys factors, light, barriers and cross-sections. Cross-sections follow Alkauskas, Yan and Van de Walle (Phys. Rev. B 90, 075202), on each method's anharmonic curves. All take HSE06's electron–phonon coupling with the bands within 26 meV of the edge, uncorrected for the cell's charge, and a point charge's Sommerfeld factor at HSE06's harmonic mean mass. That analysis is by our own code. There is no spin–orbit coupling, dispersion term, vibrational entropy or narrowing of the gap by vibrations.", "lab_check": {"result": "This kind missed most of the marks that were set before it was compared with measurements. Only its levels passed. The figures are HSE06's, mostly for Si, Ge and GaN, and no gate oxide or silicon nitride was checked.", "levels": "Passed in HSE06 and DD-r²SCAN, and missed in the other two. 55 of 57 were found, and missed by 0.13 eV on average (10% of the gap), and by up to 0.67. DD-r²SCAN's missed by 0.13, HISS's by 0.18 and r²SCAN's by 0.28. Differences within a host missed by 0.14 eV, which is 90% of their mean size, though those over 0.2 eV had the right sign in 93% of pairs. The only three in oxides (Ga₂O₃ and ZnO) were all about 0.4 eV too shallow (34 to 71% of their depth). HSE06's gaps of GaN and AlN are 8% too narrow, and the other hybrids' 5 to 16% too wide. Oxides' gaps may be further off.", "relaxation_energies": "Missed. 20 were too large by 0.17 eV on average (53% of the measured mean), as an offset and not a factor, and the other hybrids' were larger still. In GaN about 0.07 eV of that comes from how the measured ones are defined. Changes within a host were good to 28%, and those over 0.1 eV had the right sign in 96% of pairs. Ten phonon energies were 37% too low, largely as they leave out the ions beyond the cell.", "light": "Missed. All 16 energies were too low, by 0.45 eV on average (17%; DD-r²SCAN's missed by 12% and HISS's by 11%) and by up to 1.3 in ZnO, though changes over 0.2 eV within a host all had the right sign. Ten widths in GaN were within 11% on average, but their order was unreliable.", "cross_sections": "Missed badly. 30 of 44 got a value. The 16 that release under three times their relaxation energy were off by a median factor of 10, and by up to 10⁵. The other 14 were off by a median factor of about 6,000, and by up to 10¹⁰ or more, nearly all too low, as were all 7 at attractive centres.", "barriers": "Missed. The cross-sections' own had a value for only 11, which missed by 0.02 eV on average, or as much as their size. Of the 16 classical barriers on the curves, 8 were under 0.1 eV, and the rest were 0.12 to 2.3 eV. So a high barrier or a small cross-section here doesn't show that the real capture is slow."}, "known_error": "A random sample, of 69 levels of 25 defects, was repeated in HSE06 in a cell about twice as large, at one k-point. In gaps over 2 eV the levels moved by 0.3% of the gap on average, the relaxation energies by 1.5% of their mean and the barriers by 5% of theirs. In narrower gaps those were 1.3%, 7% and 27%, the last mostly in a few cases. Cross-sections typically moved under twofold, but at worst by over 10⁵ (in Ge). By the later, fuller set of those repeats, about one in nine distances between the minima, and one in seven Huang–Rhys factors, moved by 10% or more. Searching 26 crossings in all coordinates changed their barriers by about 20% of their mean, and lowered 5 by over 0.1 eV. In a small cell, VASP's HSE06 repeated 172 sums of the two relaxation energies to 0.3% of their mean in the wider gaps, and to 0.5% in the narrower. In one more it ended in another electronic state, and was 55% higher. A barrier that rests on an extended curve is rough. Searching 61 defects again, with three times the random moves, found a lower state at 7 of their 183 stable charges (4%).", "definitions": "Q is the mass-weighted distance along the straight line from the higher charge's minimum (x = 0) to the lower's (x = 1). A charge's relaxation energy is its energy at the other's structure above its own minimum. Its phonon energy is from the cell's curvature along Q about that minimum, and its Huang–Rhys factor counts the phonons in its relaxation. A barrier on the curves is the least classical energy at which the two states meet, with the carrier at its band's edge. Tunnelling or a crossing off the line can make a real activation energy far lower, and a repulsive centre's field adds to it. Marcus's is (released − λ)²/4λ, for the mean relaxation energy λ, where the two are within twofold. A capture is inverted if it releases more than the final charge's relaxation energy. Light's energies are vertical ones, between the level and that band's edge. They're given where they lie in the gap and both charges keep the carrier on the defect, and don't show that it glows. A width is at half height, for a Gaussian. It takes one vibration along the line for all those in the cell, and so is narrower than they would give wherever soft and stiff ones both take part. A cross-section is for direct capture by many phonons alone, into one final structure, and is the coefficient over √(3kT/m), with the density-of-states mass. It leaves out capture through excited or hydrogen-like states, other vibrations, Auger capture and light, so a real one can be far larger. The carrier is taken to be in its band, though many oxides trap holes by themselves. A host's atom between the sites, with an empty site beside it, has sometimes just swung aside by about 1 Å, with its bonds whole. A small v is a vacancy.", "notes_with_values_in_HSE06_unless_they_name_another_method": ["Some of these results are doubtful; see the notes after them."], "band_gap_eV": {"HSE06": 5.77, "DD-r²SCAN": 6.95, "HISS": 6.62, "r²SCAN": 4.99}, "level_above_valence_band_eV": {"HSE06": 5.2, "DD-r²SCAN": 5.71, "HISS": 5.79, "r²SCAN": 4.46}, "distance_between_the_minima_u½Å": {"HSE06": 1.87, "DD-r²SCAN": 1.76, "HISS": 1.69, "r²SCAN": 1.87}, "longest_move_of_an_atom_Å": {"HSE06": 0.97, "DD-r²SCAN": 0.86, "HISS": 0.82, "r²SCAN": 0.95}, "part_of_each_relaxation_energy_from_ions_beyond_the_cell_eV": 0.21, "states": [{"charge": 0, "net_spin_μB": 0, "structure_in_HSE06": "One B lies 0.64 Å from a 4-fold site of Si, with 3 N at 1.47 to 1.52 Å. One H lies between the sites, with 1 N at 1.01 Å. Those two atoms are 2.16 Å apart.", "relaxation_energy_eV": {"HSE06": 1.46, "DD-r²SCAN": 1.63, "HISS": 1.62, "r²SCAN": 1.47}, "phonon_energy_meV": {"HSE06": 106, "DD-r²SCAN": 100, "HISS": 98, "r²SCAN": 102}, "Huang_Rhys_factor": {"HSE06": 13.0, "DD-r²SCAN": 16.0, "HISS": 16.0, "r²SCAN": 14.0}}, {"charge": -1, "net_spin_μB": 1, "structure_in_HSE06": "One B lies between the sites, with 3 N at 1.53 to 1.60 Å and 1 H at 1.98 Å. One H lies between the sites, with 1 N at 1.00 Å. A 4-fold site of Si is empty, 1.05 Å from the B and 0.93 Å from the H. Those two atoms are 1.98 Å apart.", "relaxation_is_a_rough_one_from_an_extended_curve_in": "HSE06 and r²SCAN", "relaxation_energy_eV": {"HSE06": 1.12, "DD-r²SCAN": 1.23, "HISS": 1.19, "r²SCAN": 1.12}, "phonon_energy_meV": {"HSE06": 116, "DD-r²SCAN": 106, "HISS": 103, "r²SCAN": 111}, "Huang_Rhys_factor": {"HSE06": 9.5, "DD-r²SCAN": 11.0, "HISS": 11.0, "r²SCAN": 9.8}}], "electron_capture": {"reaction": "B_Si–H_i(0) + e⁻ → B_Si–H_i(-1)", "centre": "neutral", "energy_released_eV": {"HSE06": 0.56, "DD-r²SCAN": 1.25, "HISS": 0.84, "r²SCAN": 0.53}, "barrier_rests_on_an_extended_curve_in": "HSE06 and r²SCAN", "barrier_on_the_curves_eV": {"DD-r²SCAN": 0.0, "HISS": 0.08}, "Marcus's_barrier_eV": {"HSE06": 0.1, "DD-r²SCAN": 0.01, "HISS": 0.06, "r²SCAN": 0.11}, "absorbed_light_that_frees_the_carrier_eV": {"HSE06": 2.03, "DD-r²SCAN": 2.87, "HISS": 2.46, "r²SCAN": 2.01}, "direct_multiphonon_cross_section_at_300_K_cm²": {"HSE06": 1.6e-18, "DD-r²SCAN": 9.3e-15, "HISS": 2e-15, "r²SCAN": 2e-18}, "its_range_among_the_hybrids_in_decades": 3.8, "in_HSE06": {"coupling_eV_per_u½Å": 0.037, "coupling_taken_at": "B_Si–H_i(-1)", "Sommerfeld_factor_at_300_K": 1.0, "coefficient_at_300_K_cm³_per_s": 2.3e-11, "cross_section_cm²": {"150 K": 2.4e-20, "450 K": 2e-17}, "its_activation_energy_near_300_K_eV": 0.19}}, "hole_capture": {"reaction": "B_Si–H_i(-1) + h⁺ → B_Si–H_i(0)", "centre": "attractive", "energy_released_eV": {"HSE06": 5.2, "DD-r²SCAN": 5.71, "HISS": 5.79, "r²SCAN": 4.46}, "barrier_on_the_curves_eV": {"HSE06": "over 2.5", "DD-r²SCAN": "over 2.5", "HISS": "over 2.5", "r²SCAN": "over 2.5"}, "Marcus's_barrier_eV": {"HSE06": "over 2.5", "DD-r²SCAN": "over 2.5", "HISS": "over 2.5", "r²SCAN": 1.92}, "emitted_light_eV": {"HSE06": 3.74, "DD-r²SCAN": 4.08, "HISS": 4.17, "r²SCAN": 2.98}, "its_width_at_0_K_eV": {"HSE06": 0.61, "DD-r²SCAN": 0.69, "HISS": 0.71, "r²SCAN": 0.62}, "absorbed_light_that_frees_the_carrier_eV": {"DD-r²SCAN": 6.94}, "doubts_on_the_cross_section": "In HSE06 the capture releases over three times its relaxation energy, where one vibration gives far too little, and other routes usually take over. An attractive centre often captures much faster through its hydrogen-like states.", "direct_multiphonon_cross_section_at_300_K_cm²": {"HSE06": "under 1e-24", "DD-r²SCAN": "under 1e-24", "HISS": "under 1e-24", "r²SCAN": "under 1e-24"}, "in_HSE06": {"coupling_eV_per_u½Å": 0.028, "coupling_taken_at": "B_Si–H_i(-1)", "Sommerfeld_factor_at_300_K": 21.0}}, "agreement_between_methods": {"the_level_lies": {"in the gap's upper half": "HSE06, DD-r²SCAN, HISS and r²SCAN"}, "the_lower_barrier_on_the_curves_is": {"the electron's": "HSE06, DD-r²SCAN, HISS and r²SCAN"}, "the_electron's_capture_is": {"not inverted": "HSE06, HISS and r²SCAN", "inverted": "DD-r²SCAN"}, "the_hole's_capture_is": {"inverted": "HSE06, DD-r²SCAN, HISS and r²SCAN"}, "range_of_λ_among_the_hybrids_as_percent_of_its_mean": 10}, "atoms_in_HSE06": {"orbital_that_takes_the_carrier": "By Löwdin's projections at x = 0.44 and one k-point, which can make like atoms differ, it has 55% on B1 (mostly p), and 5% on the half of the atoms that is furthest from the defect.", "bonds_and_near_distances_that_change_most_Å_from_0_to_-1": ["N3–B1 1.499 → 1.597", "N4–B1 1.517 → 1.596", "B1–N2 1.470 → 1.528", "Si3–N4 1.769 → 1.731", "Si4–N4 1.752 → 1.719", "N3–Si5 1.761 → 1.731"], "columns": "atom | place at x = 0, in Å from the defect's middle | move to x = 1, in Å | moments at x = 0 and 1, in μB | Bader charges likewise", "nearest_atoms": ["B1 | 0.88 0.45 0.44 | 0.34 0.23 -0.01 | 0.00 0.47 | 2.28 1.63", "H1 | -0.88 -0.45 -0.44 | 0.39 0.13 0.88 | 0.00 0.01 | 0.40 0.43", "N1 | -1.40 -0.64 0.40 | -0.04 -0.02 0.03 | 0.00 0.00 | -2.01 -2.04", "N2 | 0.28 1.79 0.43 | -0.08 0.03 0.00 | 0.00 0.07 | -2.35 -2.38", "N3 | 1.25 -0.18 1.75 | 0.03 0.01 0.03 | 0.00 0.06 | -2.34 -2.34", "N4 | 1.24 -0.19 -0.89 | 0.04 0.01 -0.03 | 0.00 0.06 | -2.34 -2.34", "N5 | -1.22 -0.57 -2.42 | -0.01 0.00 -0.02 | 0.00 0.01 | -2.38 -2.39", "Si1 | -1.49 -2.35 0.44 | -0.01 0.00 -0.01 | 0.00 0.00 | 3.19 3.20", "Si2 | -2.70 0.46 0.44 | 0.02 0.01 -0.01 | 0.00 0.01 | 3.19 3.20", "Si3 | 0.38 0.14 -2.40 | -0.01 -0.02 0.04 | 0.00 0.02 | 3.18 3.17", "Si4 | 2.77 -1.03 -1.00 | 0.00 0.01 -0.01 | 0.00 0.02 | 3.18 3.18", "Si5 | 0.36 0.13 3.24 | 0.02 0.00 -0.01 | 0.00 0.02 | 3.18 3.17", "N6 | 3.63 -0.58 0.43 | 0.04 -0.07 0.00 | 0.00 0.03 | -2.40 -2.40"]}, "curves_in_HSE06": {"columns": "x | Q in u½Å | the cell's energy in eV above its own minimum, of B_Si–H_i(0) | of B_Si–H_i(-1). Brackets mark a point that the curve leaves out, as one charge's electrons are changing their state there or before it, and a dash one that wasn't obtained.", "points": ["-0.59 | -1.10 | 1.241 | –", "-0.35 | -0.65 | 0.555 | (1.511)", "-0.17 | -0.32 | 0.150 | (1.078)", "0.00 | 0.00 | 0.000 | (0.835)", "0.11 | 0.21 | 0.061 | (0.785)", "0.22 | 0.42 | 0.223 | 0.796", "0.33 | 0.62 | 0.431 | 0.816", "0.44 | 0.83 | 0.623 | 0.787", "0.56 | 1.04 | 0.755 | 0.671", "0.67 | 1.25 | 0.831 | 0.475", "0.78 | 1.45 | 0.894 | 0.251", "0.89 | 1.66 | 1.015 | 0.070", "1.00 | 1.87 | 1.255 | 0.000", "1.16 | 2.17 | 1.875 | 0.163", "1.31 | 2.45 | 2.726 | 0.588", "1.48 | 2.77 | 3.997 | 1.355", "1.70 | 3.18 | 5.774 | 2.515"]}, "host_crystal": {"primitive_cell_Å": ["0.0000 0.0000 -2.9061", "3.8027 -6.5865 0.0000", "-7.6055 0.0000 0.0000"], "supercell_matrix": [[0, 2, 1], [0, 1, -1], [-4, -1, 0]], "nearest_image_Å": 13.2, "means_over_directions_in_r²SCAN": {"optical_permittivity": 4.02, "static_permittivity": 7.75, "mean_longitudinal_optical_phonon_meV": 130}, "masses_of_one_band_and_valley_in_HSE06": {"electron": {"density_of_states": 0.71, "harmonic_mean": 0.47}, "hole": {"density_of_states": 1.0, "harmonic_mean": 0.96}}}, "notes_on_the_results": {"notes_with_values_in_HSE06_unless_they_name_another_method": ["This B_Si–H_i(-1) lies 0.07 eV above the lowest that was found at that charge, and so is metastable. The level between the two charges' lowest states is at 5.13 eV from the valence band's edge.", "In B_Si–H_i(-1), B has left its site.", "B_Si–H_i(-1) is never the lowest charge (a negative U), by at least 1.02 eV: 0 and -2 are equal at 4.10 eV from the valence band's edge.", "In HSE06, DD-r²SCAN, HISS and r²SCAN an atom moves by over 0.6 Å, so one straight vibration describes the change only roughly."]}, "run_times": ["HSE06 relaxation and search for lower electronic states in our DFT code, 4 runs (169 atoms): 19 to 27 s each on one H200.", "HSE06 in our DFT code: both charges' relaxations, the points of both curves, and the searches for lower electronic states (169 atoms): 148 s on one H200.", "HSE06 relaxation of the perfect supercell, and band edges in the primitive cell, in our DFT code (168 atoms): 27 s on one H200.", "HSE06 electron–phonon couplings with the band edges in our DFT code (169 atoms): 90 s on one H200.", "DD-r²SCAN in our DFT code: both charges' relaxations, the points of both curves, and the searches for lower electronic states (169 atoms): 179 s on one H200.", "DD-r²SCAN relaxation of the perfect supercell, and band edges in the primitive cell, in our DFT code (168 atoms): 17 s on one H200.", "HISS in our DFT code: both charges' relaxations, the points of both curves, and the searches for lower electronic states (169 atoms): 193 s on one H200.", "HISS relaxation of the perfect supercell, and band edges in the primitive cell, in our DFT code (168 atoms): 37 s on one H200.", "r²SCAN in our DFT code: both charges' relaxations, the points of both curves, and the searches for lower electronic states (169 atoms): 298 s on 32 vCPUs (AMD EPYC).", "r²SCAN relaxation of the perfect supercell, and band edges in the primitive cell, in our DFT code (168 atoms): 12 s on 32 vCPUs (AMD EPYC)."]}